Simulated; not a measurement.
{"formula": "LiHfIrSi", "space_group": "F-43m", "property": "relaxed structure and formation energy", "method": {"name": "r²SCAN", "program": "dft", "known_error": "On alloys and other crystals with few anions or none in our tests, it missed measured formation enthalpies by 0.05 eV per atom and volumes by 1.5% on average. Its competing phases and elements may have used any of our builds. Put on one zero, their energies agreed within 0.13 meV per atom in nine of ten, but about one magnetic run in fifty ended in another state."}, "notes": ["A learned potential took the relaxation's first steps, and DFT finished it. No distortion of lower symmetry was looked for, except any that an order of spins or orbitals brings, so the crystal may be unstable against one.", "The values with spin–orbit coupling rest on a further run, with no atom moved. All the others leave it out.", "The hull is built from a list of measured and predicted phases of these elements, in the same method. Most of those were relaxed by a learned potential and then loosely by DFT, which in a few left the potential's cell as it was.", "In our tests the cohesive energies of 22 transition metals missed by 0.4 eV per atom on average, and a compound carries its elements' errors in proportion.", "The formation energy is relative to bcc Li, hcp Hf, fcc Ir and diamond Si.", "Our list of phases has no other structure of this formula, so none was compared.", "In an intermetallic compound, boride, carbide or silicide of a transition metal, the gap in r²SCAN can be too wide as well as too narrow."], "values": {"formation_energy_eV_per_atom": -0.871, "energy_above_hull_meV_per_atom": 0, "cohesive_energy_eV_per_atom": 5.8, "band_gap_eV": 1.98, "gap_is_direct": false, "least_direct_gap_eV": 2.59, "density_g_per_cm3": 11.59, "volume_Å3_per_atom": 14.53, "magnetic_order": "none", "formation_energy_with_spin_orbit_eV_per_atom": -0.872, "band_gap_with_spin_orbit_eV": 1.95, "least_direct_gap_with_spin_orbit_eV": 2.41, "dimensions_of_bonding": 3, "is_polar": false, "nearest_neighbours_Å": {"Hf–Ir": 2.66, "Li–Hf": 2.66, "Li–Si": 2.66}, "neighbours": {"Li": "4 Hf at 2.66 Å, 4 Si at 2.66 Å and 6 Ir at 3.07 Å", "Hf": "4 Li at 2.66 Å, 4 Ir at 2.66 Å and 6 Si at 3.07 Å", "Ir": "4 Hf at 2.66 Å, 4 Si at 2.66 Å and 6 Li at 3.07 Å", "Si": "4 Li at 2.66 Å, 4 Ir at 2.66 Å and 6 Hf at 3.07 Å"}, "lowest_mixture_of_other_formulas": [{"formula": "HfIrSi", "space_group": "Pnma", "share_of_atoms": 0.75, "formation_energy_eV_per_atom": -1.16, "structure_is_by_analogy": true}, {"formula": "Li", "share_of_atoms": 0.25}], "energy_above_that_mixture_meV_per_atom": -1}, "structure": {"cell": {"a": 6.149}, "sites": [["Li", "4a", 0, 0, 0], ["Hf", "4c", 0.25, 0.25, 0.25], ["Ir", "4b", 0.5, 0.5, 0.5], ["Si", "4d", 0.75, 0.75, 0.75]], "relaxed_in": "r²SCAN", "before_relaxation": {"source": "a calculated one from the Open Quantum Materials Database", "space_group": "F-43m", "cell": {"a": 6.169}, "sites": [["Li", "4a", 0, 0, 0], ["Hf", "4c", 0.25, 0.25, 0.25], ["Ir", "4b", 0.5, 0.5, 0.5], ["Si", "4d", 0.75, 0.75, 0.75]]}}, "notes_on_the_results": {"notes": ["No moments survive from a start with parallel spins.", "The band gap is indirect, from L to X. The least direct gap lies at W."]}, "run_times": {"relaxation_and_ground_state": ["The learned potential PET-MAD, first guess at the structure, which DFT may not use (4 atoms): 10 s on 4 vCPUs (Intel Xeon).", "r²SCAN single point, 3 runs (4 atoms): from 5 s (5×5×5 k-mesh) to 7 s (6×6×6 k-mesh, spin-polarised) on 4 vCPUs (Intel Xeon), summing to 18 s.", "r²SCAN relaxation (4 atoms, 6×6×6 k-mesh, 5 steps): 10 s on 4 vCPUs (Intel Xeon).", "r²SCAN single point with band energies, 2 runs (4 atoms, 6×6×6 k-mesh): 4 s (bands at 12 k-points) and 6 s (bands at 47 k-points) on 4 vCPUs (Intel Xeon).", "r²SCAN+SOC single point with band energies (4 atoms, 5×5×5 k-mesh, bands at 9 k-points): 8 s on 4 vCPUs (Intel Xeon).", "Together these used 3.7 vCPU-minutes."]}}